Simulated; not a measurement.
{"formula": "YIr2", "space_group": "Fd-3m", "property": "relaxed structure and ground state", "method": {"name": "B3LYP", "program": "dft", "in_general": "The crystal is relaxed with density functional theory in a plane-wave PAW code, using B3LYP, a hybrid functional that was fitted to molecules, with a fifth of exact exchange, with spin. DFT starts from a learned potential's guess (PET-MAD or PET-OMat) where that lies near the starting structure, and from the starting structure too where the guess goes far. A few collinear magnetic orders are tried wherever a moment survives, and the relaxation keeps the starting symmetry unless such an order lowers it. All this is at 0 K, for perfectly ordered crystals, without zero-point energy, spin–orbit coupling, a Hubbard U or long-range dispersion forces. Here r²SCAN relaxes each crystal first and searches its magnetic orders. B3LYP then relaxes it again on a coarser k-mesh, and its energy is corrected to the usual mesh by the change that r²SCAN shows between the two. In HSE06, where we tested it, that leaves an error of about 2 meV per atom in an insulator, and up to 20 in a metal. Where both functionals give a crystal no moments and a gap of over 0.15 eV, and r²SCAN shows that the coarser mesh displaces its structure, that is corrected in the same way."}, "notes": ["B3LYP began from r²SCAN's result, and ran on a coarser k-mesh. Its energy is corrected to the usual mesh by the change that r²SCAN shows between the two, which in a metal leaves it uncertain by 5 to 20 meV per atom."], "structure": {"origin_choice": 2, "cell": {"a": 7.617}, "sites": [["Y", "8a", 0.125, 0.125, 0.125], ["Ir", "16d", 0.5, 0.5, 0.5]], "relaxed_in": "B3LYP", "starting_structure": "a measured one from the Crystallography Open Database", "before_relaxation": {"space_group": "Fd-3m", "origin_choice": 2, "cell": {"a": 7.5}, "sites": [["Y", "8a", 0.125, 0.125, 0.125], ["Ir", "16d", 0.5, 0.5, 0.5]]}}, "values": {"volume_Å3_per_atom": 18.42, "density_g_per_cm3": 14.23, "formation_energy_eV_per_atom": -1.012, "band_gap_eV": 0.0, "magnetic_order": "none"}, "measured": ["Measured at an unlisted temperature: a = 7.500 Å (Compton and Matthias, Acta Crystallographica 12, 651, 1959; COD 2310885). The relaxed volume is 4.8% larger."], "notes_on_the_results": {"notes": ["Relaxed YIr₂: space group Fd-3m, 6 atoms in the primitive cell, 18.42 Å³ per atom, 14.23 g/cm³", "Neighbours: Y has 12 Ir at 3.16 Å and 4 Y at 3.30 Å. Ir has 6 Ir at 2.69 Å and 6 Y at 3.16 Å [icosahedron].", "Formation energy: −1.012 eV per atom, from hcp Y (space group P6_3/mmc, antiferromagnetic in the lowest state that our search found in B3LYP, unlike the real metal) and fcc Ir (space group Fm-3m).", "Magnetism: no moments. No lower state with moments came from a search in r²SCAN, or from a start with high spins in B3LYP.", "r²SCAN had relaxed the crystal to 17.85 Å³ per atom.", "Band gap (B3LYP): none, so it is a metal."]}, "run_times": {"this_calculation": ["r²SCAN single point, 7 runs (6 atoms): from 4 s (7×7×7 k-mesh, light settings) to 10 s (7×7×7 k-mesh, spin-polarised, light settings) on 4 vCPUs (AMD EPYC), summing to 40 s.", "r²SCAN relaxation (6 atoms, 7×7×7 k-mesh, 5 steps): 6 s on 4 vCPUs (AMD EPYC).", "B3LYP single point, 3 runs (6 atoms, 5×5×5 k-mesh): from 18 s to 38 s (spin-polarised) on 16 vCPUs, summing to 87 s.", "B3LYP relaxation (6 atoms, 5×5×5 k-mesh, 5 steps): 59 s on 16 vCPUs (AMD EPYC).", "Together these used 42 vCPU-minutes."]}}